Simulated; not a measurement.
{"formula": "Y4N2Te2Se", "space_group": "C2/m", "property": "large polarons", "method": {"name": "r²SCAN, by Fröhlich's model and Feynman's solution of it, from the band masses, the Born charges and the vibrations at Γ", "program": "dft", "known_error": "In our tests on six simple semiconductors and halides, the electrons' coupling lay within 20% of the value that follows from measurements in five (listed by Devreese, arXiv:cond-mat/0004497) and was half of it in CuCl (whose measured phonon we took from memory), and holes, edges of d or f bands and compounds of Pb, Bi or Po weren't tested."}, "notes": ["Spin–orbit coupling is left out. Where an edge is made of the levels of Te or Se, other than s levels, it can change that carrier's mass severalfold, and the other values change with the mass.", "Masses are in electron masses, at the polar phonons' energy from each band edge, and α is the Fröhlich coupling. The model leaves out short-range forces, which can trap a carrier whatever its α.", "Here k is in the reciprocal vectors of the cell that is given."], "caution": "Some of these results are doubtful; see the notes after them.", "structure": {"cell": {"a": 15.64, "b": 4.013, "c": 7.263, "beta": 106.5}, "sites": [["Y", "4i", 0.2104, 0, 0.1482], ["Y", "4i", 0.446, 0, 0.2262], ["N", "4i", 0.3233, 0, 0.0119], ["Te", "4i", 0.1344, 0, 0.5374], ["Se", "2a", 0, 0, 0]], "relaxed_in": "r²SCAN", "starting_structure": "a calculated one from the Alexandria database"}, "values": {"electron_frohlich_coupling": 1.68, "electron_polaron_binding_meV": 45, "electron_polaron_mass_m_e": 0.77, "hole_frohlich_coupling": 1.38, "hole_polaron_binding_meV": 37, "hole_polaron_mass_m_e": 0.48, "mean_longitudinal_polar_phonon_meV": 26}, "ground_state": {"method": "r²SCAN", "program": "dft", "energy_above_hull_meV_per_atom": 48, "magnetic_order": "none"}, "notes_on_the_results": {"notes": ["ε∞ is 8.20 and ε₀ is 25.6, and 1/ε∞ − 1/ε₀, as a mean over directions, is 0.0819. The longitudinal polar modes that screen most lie between 9 and 76 meV. One mean stands for them only roughly.", "Electrons, at the zone-boundary point k = (1, 0, −0.5): the conductivity mass is 0.50, and α uses ⟨√m⟩² = 0.66. Summed over the polar modes, α is 1.68, and with a mean phonon of 26 meV the length √(ħ/2mω) is 14.9 Å. The polaron is bound by 44.9 meV, and its mass is 0.77. With the band's anisotropy, the coupling is taken to add to the polaron's mass as α = 2.19 would in a round band. By direction and band, the masses run from about 0.23 to 2.6 or more, so one mass stands for them only roughly. Another valley at a point near k = (1.05, 0, −0.22), 0.07 eV further from the gap, is left out.", "Holes, at a point near k = (0.51, 0, 0.36): the conductivity mass is 0.34, and α uses ⟨√m⟩² = 0.45. Summed over the polar modes, α is 1.38, and with a mean phonon of 26 meV the length √(ħ/2mω) is 17.8 Å. The polaron is bound by 37.1 meV, and its mass is 0.48. With the band's anisotropy, the coupling is taken to add to the polaron's mass as α = 1.85 would in a round band. By direction and band, the masses run from about 0.14 to 1.3 or more, so one mass stands for them only roughly.", "With so narrow a calculated gap, ε∞ and a light band's mass can be far off, and the polarons' values with them.", "The remaining notes are on the crystal's structure and ground state.", "Without spin–orbit coupling, a narrow gap in r²SCAN of a compound of Sb, Te, Hg or Tl can be too wide as well as too narrow."]}, "run_times": {"this_property": ["r²SCAN DFPT Γ-point phonons, permittivity and Born charges with their ground state (9 atoms, 200 k-points, further k-points of its own for the field's response): 74 s on 16 vCPUs (AMD EPYC).", "r²SCAN single point with band energies, 2 runs (9 atoms, 120 k-points): 14 s (bands at 196 k-points) and 20 s (bands at 105 k-points) on 16 vCPUs (Intel Xeon).", "r²SCAN single point with band energies, 3 runs (9 atoms, 120 k-points): from 16 s (bands at 12 k-points) to 30 s (bands at 22 k-points) on 4 vCPUs (Intel Xeon), summing to 72 s.", "Together these used 34 vCPU-minutes."]}}